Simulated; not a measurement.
{"formula": "Hg2ZnTe3", "space_group": "Cc", "property": "Seebeck coefficient against doping and temperature", "of": {"carriers": "electrons"}, "method": {"name": "Boltzmann equation at a constant relaxation time, on HSE06's bands with spin–orbit coupling, as our own script fitted them to its levels and r²SCAN's", "program": "The DFT code and BoltzTraP2 26.3.1", "known_error": "In our tests on five undoped semimetals at 300 K, it had the wrong sign in two, and missed the measured coefficients by 8 to 79 μV/K, while it gave another, Fe₂VAl, a false gap of about 1 eV. In later tests with the DFT code on ScAs and WSi₂, whose bands overlap by over 1 eV, it had the right signs, and missed their small coefficients by up to 7 μV/K. In our tests on 16 doped crystals with gaps under 1 eV in r²SCAN, it missed 66 measured coefficients by 20 μV/K in the median, and nine in ten by under 70."}, "notes": ["BoltzTraP2 interpolated the bands from 249 k-points that symmetry leaves distinct, and misses further points near the edges by about 2 meV.", "The undoped values hang on the gap, and the coefficient above all on the assumption that electrons and holes have the same relaxation time. At 300 K they hold only for a perfect crystal, since a real one's defects can outnumber so few carriers.", "Each mass is that of one parabolic band with as many electrons and the same conductivity or Seebeck coefficient. Those are of the electrons alone, and count the undoped crystal's own among them.", "The values without an axis are for grains of all orientations side by side. In so low a symmetry the axes are the conductivity's principal ones, which are found anew at each doping and temperature.", "While one sign of carrier conducts, the coefficient depends on how the relaxation time changes with energy, and not on its length. The second set of values has scattering in proportion to the density of states, which in doped crystals missed measurements by more, nearly always falling short, and sometimes had the wrong sign.", "The highest power factor is sought among the dopings of 10¹⁷ to 10²¹ per cm³ that give the coefficient the carriers' own sign, and leave the Fermi level within 0.5 eV of the gap.", "Doping only moves the Fermi level in the static crystal's bands, which is crude at 10²¹ per cm³. Phonon drag and polarons are left out, and whether the crystal can be so doped or so heated isn't calculated.", "The remaining notes are on the crystal's structure and ground state.", "With spin–orbit coupling a gap in r²SCAN+rVV10 is usually too narrow, so it needn't be nearer the real one than the gap without."], "caution": "Some of these results are doubtful; see the notes after them.", "values": {"net_doping_per_cm3": [1e+18, 1e+19, 1e+20, 1e+21], "seebeck_coefficient_microvolt_per_K": {"300 K": [-114, -38, null, null], "600 K": [-194, -77, null, null], "900 K": [-193, -114, null, null]}, "seebeck_coefficient_with_scattering_by_density_of_states_microvolt_per_K": {"300 K": [-60, -4, null, null], "600 K": [-123, -15, null, null], "900 K": [-147, -35, null, null]}, "seebeck_coefficient_by_axis_microvolt_per_K": {"best conducting": {"300 K": [-114, -39, null, null], "600 K": [-194, -77, null, null], "900 K": [-193, -114, null, null]}, "second": {"300 K": [-114, -38, null, null], "600 K": [-195, -77, null, null], "900 K": [-195, -114, null, null]}, "third": {"300 K": [-114, -38, null, null], "600 K": [-194, -77, null, null], "900 K": [-193, -113, null, null]}}, "conductivity_over_relaxation_time_1e18_per_ohm_m_s": {"300 K": [0.54, 3.3, null, null], "600 K": [0.47, 3.2, null, null], "900 K": [0.58, 2.9, null, null]}, "conductivity_over_relaxation_time_by_axis_1e18_per_ohm_m_s": {"best conducting": {"300 K": [0.55, 3.4, null, null], "600 K": [0.48, 3.2, null, null], "900 K": [0.59, 3.0, null, null]}, "second": {"300 K": [0.55, 3.4, null, null], "600 K": [0.48, 3.2, null, null], "900 K": [0.59, 3.0, null, null]}, "third": {"300 K": [0.52, 3.2, null, null], "600 K": [0.46, 3.1, null, null], "900 K": [0.57, 2.8, null, null]}}, "undoped_seebeck_coefficient_microvolt_per_K": {"300 K": -509, "600 K": -248, "900 K": -165}, "undoped_seebeck_coefficient_with_scattering_by_density_of_states_microvolt_per_K": {"300 K": -598, "600 K": -284, "900 K": -186}, "undoped_seebeck_coefficient_by_axis_microvolt_per_K": {"best conducting": {"300 K": -497, "600 K": -245, "900 K": -164}, "second": {"300 K": -514, "600 K": -250, "900 K": -168}, "third": {"300 K": -515, "600 K": -248, "900 K": -164}}, "undoped_conductivity_over_relaxation_time_1e18_per_ohm_m_s": {"300 K": 0.0007, "600 K": 0.069, "900 K": 0.38}, "undoped_conductivity_over_relaxation_time_by_axis_1e18_per_ohm_m_s": {"best conducting": {"300 K": 0.00072, "600 K": 0.071, "900 K": 0.39}, "second": {"300 K": 0.0007, "600 K": 0.07, "900 K": 0.38}, "third": {"300 K": 0.00068, "600 K": 0.067, "900 K": 0.37}}, "undoped_carriers_of_each_sign_per_cm3": {"300 K": 990000000000000.0, "600 K": 1.2e+17, "900 K": 8.4e+17}, "fermi_level_above_the_conduction_band_bottom_eV": {"300 K": [0.08, 0.29, null, null], "600 K": [0.04, 0.27, null, null], "900 K": [0.02, 0.24, null, null]}, "conductivity_mass_in_electron_masses": {"300 K": [0.052, 0.085, null, null], "600 K": [0.061, 0.089, null, null], "900 K": [0.073, 0.096, null, null]}, "seebeck_mass_in_electron_masses": {"300 K": [0.042, 0.06, null, null], "600 K": [0.047, 0.062, null, null], "900 K": [0.053, 0.065, null, null]}, "highest_power_factor_over_relaxation_time_1e10_W_per_m_K2_s": {"300 K": 0.71, "600 K": 2.0, "900 K": 3.8}, "doping_at_that_power_factor_per_cm3": {"300 K": 7e+17, "600 K": 3e+18, "900 K": 1e+19}, "seebeck_coefficient_at_that_power_factor_microvolt_per_K": {"300 K": -133, "600 K": -125, "900 K": -110}, "gap_of_these_bands_eV": 0.38}, "structure": {"cell": {"a": 7.79, "b": 13.539, "c": 7.785, "beta": 109.25}, "sites": [["Hg", "4a", 0, 0.0847, 0], ["Hg", "4a", 0.0037, 0.2551, 0.4996], ["Zn", "4a", 0.0009, 0.42, 0.9984], ["Te", "4a", 0.1163, 0.4261, 0.3588], ["Te", "4a", 0.1212, 0.2603, 0.8824], ["Te", "4a", 0.1428, 0.0846, 0.3833]], "relaxed_in": "r²SCAN+rVV10", "starting_structure": "a calculated one from the Alexandria database"}, "ground_state": {"method": "r²SCAN+rVV10", "program": "dft", "energy_above_hull_meV_per_atom": 5, "magnetic_order": "none"}, "notes_on_the_results": {"notes": ["The bands are r²SCAN's, corrected by a fit to HSE06's own levels at 36 k-points. Near the edges the fit misses a point that is left out of it by about 7 meV, on average.", "The bands have a gap of 0.38 eV, against next to no gap or overlap in r²SCAN with spin–orbit coupling. HSE06 was made self-consistent on a thin k-mesh, which can widen a narrow gap by about 0.05 eV.", "Within 0.3 eV of their bottom, the conduction bands have minima at Γ (one valley).", "The undoped crystal's own electrons and holes change the coefficient by 10 μV/K or more up to 10¹⁸ per cm³ at 900 K, and the second set's often at heavier doping and lower temperature too. Those values hang on the gap, and on giving electrons and holes the same relaxation time.", "A null Seebeck coefficient at one doping is where the Fermi level would lie over 0.5 eV beyond the gap, which wasn't calculated.", "The remaining notes are on the crystal's structure and ground state.", "In r²SCAN+rVV10, a gap as narrow as this crystal's is often half the real one, or less."]}, "run_times": {"this_property": ["r²SCAN single point, 2 runs (12 atoms): 32 s (3×3×3 k-mesh) and 72 s (108 k-points) on 4 vCPUs (Intel Xeon).", "r²SCAN single point with band energies, 3 runs (12 atoms, 4×4×4 k-mesh): from 23 s (bands at 5 k-points) to 75 s (bands at 94 k-points) on 4 vCPUs, summing to 2.3 min.", "r²SCAN+SOC single point with band energies, 8 runs (12 atoms, 60 k-points): from 30 s (bands at 5 k-points) to 83 s (bands at 54 k-points) on 16 vCPUs (AMD EPYC), summing to 8.2 min.", "Gaussian-process model of a hybrid's correction to the bands, 3 runs: 2 s each on 4 vCPUs (AMD EPYC), summing to 6 s.", "HSE06+SOC single point with band energies, 4 runs (12 atoms, 12 k-points, light settings): from 2.2 min (bands at 6 k-points) to 3.2 min (bands at 9 k-points) on 32 vCPUs (AMD EPYC), summing to 10 min.", "BoltzTraP2, band interpolation and Boltzmann transport (12 atoms, 12 bands, 249 irreducible k-points): 15 s on 4 vCPUs (AMD EPYC).", "BoltzTraP2, band interpolation and search for valleys (12 atoms, 12 bands, 249 irreducible k-points): 10 s on 4 vCPUs (AMD EPYC).", "Together these used 8.0 vCPU-hours."]}}